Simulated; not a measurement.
{"formula": "GdBiO3", "space_group": "R-3", "property": "lattice thermal conductivity", "of": {"temperature_K": 300}, "method": {"name": "the phonons' Boltzmann equation with three-phonon, four-phonon and isotope scattering but none by spins, and wave-like tunnelling between branches, on forces from r²SCAN", "program": "The DFT code, phono3py 4.13 and FourPhonon 1.3, with our own scripts for the force constants", "known_error": "In our test of r²SCAN near 300 K on 7 crystals with such strongly damped phonons, it was typically a factor of 1.4 from the measured value, and mostly too low. None of those was a metal or a magnet, or held hydrogen."}, "notes": ["The crystal is taken as perfectly ordered, and any mixing of its elements on one kind of site, as in a solid solution, would usually lower the conductivity, and greatly if their masses differ widely.", "The conductivity is a mean over directions, for the perfect lattice as it is at 0 K, whether or not that survives to this temperature.", "The force constants were fitted to the forces in 142 randomly displaced supercells, with Born charges found by perturbation theory with PBEsol, on the crystal as relaxed in that.", "The forces are those of the antiferromagnetic state that was calculated, at 0 K. Heat that the spins carry is left out, and so is their scattering of phonons. That scattering would lower the lattice's part, above all where the spins are disordered. In our test at 300 K, MnF₂, MnO and MnTe, and NiO and Fe₂O₃ with a U, came out at 0.7 to 1.4 times their measured conductivities, but Cr₂O₃ at 3.4 times.", "The strongest bonds set the cubic forces' share, which says little of a loosely held atom.", "The carriers' medians are weighted by the heat that each mode carries, and that of the free path needn't be the product of the other two. These medians follow whichever modes still carry the heat, so more scattering can raise them.", "Branches are counted from the lowest at each wavevector.", "The phonons' mesh has 1,215 wavevectors, and a listed mode's share of the heat is that of all its equivalent wavevectors together. The modes nearest Γ also stand for the longer waves that the mesh misses, so their shares, and those of the lowest frequencies, depend on the mesh.", "Tunnelling between branches is in the conductivity, and is left out of the shares of the heat and of the medians.", "The heat capacity and the diffusivity too are the vibrations' alone.", "Wavevectors q are in the reciprocal axes of the conventional cell.", "The vibrations are calculated without spin–orbit coupling, which can shift them with such heavy atoms.", "The remaining notes are on the crystal's structure and ground state.", "With spin–orbit coupling a gap in r²SCAN is usually too narrow, so it needn't be nearer the real one than the gap without.", "r²SCAN can choose the wrong magnetic order, or give one to a crystal that really has none."], "caution": "Some of these results are doubtful; see the notes after them.", "values": {"conductivity_W_per_m_K": 3.2, "conductivity_by_axis_W_per_m_K": {"a": 3.4, "b": 3.4, "c": 2.9}, "isotopically_pure_conductivity_W_per_m_K": 3.2, "conductivity_in_100_nm_grains_W_per_m_K": 2.4, "conductivity_by_axis_within_one_100_nm_grain_W_per_m_K": {"a": 2.6, "b": 2.6, "c": 2.1}, "frequency_below_which_heat_is_carried_in_100_nm_grains_cm-1": {"50%": 51, "90%": 263}, "percent_of_heat_by_the_lowest_three_branches_in_100_nm_grains": 62, "lattice_thermal_diffusivity_mm2_per_s": 1.4, "isochoric_heat_capacity_MJ_per_m3_K": 2.24, "heat_carriers": {"median_free_path_nm": 25, "median_speed_km_per_s": 2.0, "median_lifetime_ps": 13, "percent_of_heat_capacity_that_carries_half_the_heat": 0.99}, "frequency_below_which_heat_is_carried_cm-1": {"50%": 38, "90%": 197}, "percent_of_heat_by_frequency_cm-1": {"0 to 50": 62, "50 to 100": 19, "100 to 150": 6, "150 to 200": 3, "200 to 250": 2, "250 to 300": 3, "300 to 350": 2, "over 350": 3}, "percent_of_heat_by_branch": {"1": 24, "2": 28, "3": 20, "4": 4, "5": 3, "6": 2, "7 to 30": 19}, "modes_that_carry_the_most_heat": [{"branch": 2, "at": "q = (1/9, 0, 0)", "equivalent_wavevectors": 6, "frequency_cm-1": 15, "speed_km_per_s": 2.4, "lifetime_ps": 78, "percent_of_heat": 4.2}, {"branch": 3, "at": "q = (1/9, 0, 0)", "equivalent_wavevectors": 6, "frequency_cm-1": 30, "speed_km_per_s": 4.2, "lifetime_ps": 23, "percent_of_heat": 3.9}, {"branch": 1, "at": "q = (1/9, 0, 0)", "equivalent_wavevectors": 6, "frequency_cm-1": 13, "speed_km_per_s": 2.2, "lifetime_ps": 72, "percent_of_heat": 3.4}, {"branch": 3, "at": "q = (0, 1/9, 1/5)", "equivalent_wavevectors": 6, "frequency_cm-1": 35, "speed_km_per_s": 4.1, "lifetime_ps": 18, "percent_of_heat": 2.3}, {"branch": 3, "at": "q = (1/9, 0, 1/5)", "equivalent_wavevectors": 6, "frequency_cm-1": 31, "speed_km_per_s": 3.8, "lifetime_ps": 19, "percent_of_heat": 2.1}, {"branch": 2, "at": "q = (0, 1/9, 1/5)", "equivalent_wavevectors": 6, "frequency_cm-1": 16, "speed_km_per_s": 2.0, "lifetime_ps": 68, "percent_of_heat": 2.1}, {"branch": 2, "at": "q = (1/9, 0, 1/5)", "equivalent_wavevectors": 6, "frequency_cm-1": 20, "speed_km_per_s": 2.3, "lifetime_ps": 47, "percent_of_heat": 1.9}, {"branch": 1, "at": "q = (1/9, 0, 1/5)", "equivalent_wavevectors": 6, "frequency_cm-1": 18, "speed_km_per_s": 2.1, "lifetime_ps": 53, "percent_of_heat": 1.8}], "heat_capacity_weighted_anharmonic_linewidth_percent_of_frequency": 4.5, "cubic_forces_at_classical_thermal_displacements_percent_of_harmonic": 16, "four_phonon_percent_of_heat_carrying_phonons_scattering": 10, "tunnelling_percent_of_conductivity": 15}, "structure": {"cell": {"a": 6.103, "c": 14.778}, "sites": [["Gd", "6c", 0, 0, 0.1365], ["Bi", "6c", 0, 0, 0.3562], ["O", "18f", 0.0405, 0.2867, 0.7454]], "relaxed_in": "r²SCAN", "starting_structure": "a calculated one from the Alexandria database"}, "ground_state": {"method": "r²SCAN", "program": "dft", "energy_above_hull_meV_per_atom": 81, "magnetic_order": "antiferromagnetic"}, "notes_on_the_results": {"notes": ["The conductivity would be 9% higher without four-phonon scattering, and unchanged in the relaxation-time approximation.", "Our own correction for the longest sound waves, which phono3py's mesh samples poorly, gives 10% of the conductivity.", "The grains' walls are taken to scatter every phonon. The conductivity in grains includes 0.46 W/(m K) of tunnelling, which was calculated again with the walls' scattering added to the modes' widths. The values by axis within one grain include tunnelling.", "Tunnelling isn't calculated again for the mean values without four-phonon scattering and with one isotope of each element, but is held at 0.47 W/(m K).", "By the fitted force constants, the lowest optical mode at Γ is 102 cm⁻¹, moving the atoms mostly perpendicular to c, with 48% of its kinetic energy on Bi, 42% on Gd and 10% on O; and the lowest mode of the waves that double the cell, at q = (0, 1/2, 1), is 50 cm⁻¹, with 78% of its kinetic energy on Bi and 14% on Gd. A mode can be low because its atoms are heavy, so these shares needn't show which atom is held most loosely.", "At 300 K its phonons are strongly damped. Heat then also shifts their frequencies, which is left out, and can change the value by a third or more.", "A separate calculation of its harmonic spectrum, by frozen waves, found no imaginary mode at its own wavevectors.", "The remaining notes are on the crystal's structure and ground state.", "Without spin–orbit coupling, a wide gap in r²SCAN of an oxide of Bi is typically within about 10% of the measured edge of absorption."]}, "run_times": {"this_property": ["Drawing of randomly displaced supercells: 2 s on 4 vCPUs (AMD EPYC).", "r²SCAN single point, 88 runs (spin-polarised): from 11 s (50 atoms, 4 k-points) to 30 s (50 atoms, 9 k-points) on 16 vCPUs (AMD EPYC), summing to 25 min.", "r²SCAN single point, 58 runs (spin-polarised): from 20 s (30 atoms, 4 k-points) to 46 s (40 atoms, 4 k-points) on 4 vCPUs (AMD EPYC), summing to 32 min.", "PBEsol single point, 2 runs (10 atoms, spin-polarised): 10 s (4×4×4 k-mesh) and 21 s (6×6×6 k-mesh) on 4 vCPUs (AMD EPYC).", "PBEsol relaxation (10 atoms, 4×4×4 k-mesh, spin-polarised, 8 steps): 22 s on 4 vCPUs (AMD EPYC).", "PBEsol single point with band energies (10 atoms, 6×6×6 k-mesh, bands at 80 k-points, spin-polarised): 11 s on 16 vCPUs (AMD EPYC).", "PBEsol single point with band energies (10 atoms, 6×6×6 k-mesh, bands at 12 k-points, spin-polarised): 22 s on 4 vCPUs (AMD EPYC).", "PBEsol DFPT permittivity and Born charges with their ground state (10 atoms, 98 k-points, further k-points of its own for the field's response, spin-polarised): 23 s on 16 vCPUs (AMD EPYC).", "phono3py and FourPhonon, phonon Boltzmann transport with three-phonon scattering and randomly sampled four-phonon processes, after a fit of force constants to given forces (10 atoms, 1,215 three-phonon q-points): 6.2 min on 16 vCPUs (AMD EPYC).", "Together these used 11 vCPU-hours."]}}